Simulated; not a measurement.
{"step": "the O vacancy + H₂ → 2 H on its cations", "site": "a vacancy of O", "place": "2.1 Å into the amorphous Al₂O₃ from interface 1, ZnO(11-20) under amorphous Al₂O₃", "stack": "amorphous Al₂O₃ on ZnO(11-20)", "series": ["the reactions of one O vacancy (at O222, a vacancy of O) in a stack of amorphous Al₂O₃ on ZnO(11-20), by the reagent", "the step the O vacancy + H₂ → 2 H on its cations, at the O vacancy of amorphous Al₂O₃ in a stack of amorphous Al₂O₃ on ZnO(11-20), by its depth at interface 1, ZnO(11-20) under amorphous Al₂O₃"], "model": "The clean cell has 253 atoms and is 11.2 × 10.4 Å in the plane. It repeats 13 Å of ZnO and 12 Å of amorphous Al₂O₃, with no vacuum. The periodic stack has 13 Å of ZnO(11-20), at its own lattice, and 12 Å of amorphous Al₂O₃, with two abrupt interfaces and no hydrogen. The glass was melted and quenched between the crystal's faces, with springs to keep the crystal whole, on the learned potential NEP89, and then annealed on the learned potential PET-MAD, while a restraint kept the layers from polarising along the normal. This one was chosen from 8 that r²SCAN relaxed, by their energies, gaps, built-in fields and odd coordinations. r²SCAN aged it by keeping whichever of 210 local disturbances lowered it without ordering the glass further, and relaxed its atoms and its period. One that lowered it by 0.3 eV, at rough settings, wasn't kept. It is one model of many possible local structures. The disorder of so small a cell leaves a built-in field of about 0.7 V/nm in the film, in HSE06, which shifts its levels with depth.", "method": "Plane-wave PAW DFT in our DFT code, with waves that fade out about a cutoff of 510 eV and end at 561, the one k-point (¼, ¼, ¼) and 0.01 eV of Gaussian smearing. A model of springs sketched routes for this step, with its possible partners and the sides from which they meet. PET-MAD and another learned potential followed those, and proposed 3 routes. The meta-GGA r²SCAN took a single point at each one's top, and relaxed the ends of the lowest 1, with all atoms free in a fixed lattice. It ran a climbing-image nudged elastic band of five inner images on 1 of them. The values in the screened hybrid HSE06, the double range-separated hybrid HISS, r²SCAN+rVV10 and the GGA RPBE are single points on r²SCAN's structures. The periodic images of each stage's fitted dipole are removed by this study's own model of layered dielectrics. Every functional's start, top and end were solved with a search for lower electronic states. This is one step at one site of one model, and another mechanism can be lower. The energies have no vibrations, tunnelling or temperature.", "known_errors": "Against 10 measured activation energies of H₂'s reaction with dangling bonds and of the H's loss, with zero-point terms, HSE06 was 0.35 eV off on average (16% of their size). That missed our marks, but beat predicting no change between like cases. The others' mean misses were: HISS 0.36 eV (17%), r²SCAN 0.39 eV (18%). At the Si and Ge of a channel, its barriers counted from H₂ in the gas were on average 0.33 eV too low (21%), and its energies to free an H atom 0.48 eV too high (18%). Some of the measured barriers count from H₂ dissolved in the oxide, which could move that first error by 0.1 eV (6%) either way. Those are all in Si, SiGe, SiC or SiO₂, and no other material's, passivant's or step's energy was checked. In 162 cases drawn at random, a wider search from another seed found a top over 0.1 eV lower in r²SCAN for 11, by up to 1.05 eV (65% of its barrier). In 124 cases, VASP's r²SCAN barrier on the same structures differed by 0.01 eV on average (0.9%).", "notes": ["In r²SCAN an atom over 5 Å away moves by over 0.4 Å between the ends, so the energies may include a change in the stack itself.", "The hybrids' values are single points on r²SCAN's path.", "In HSE06, HISS, r²SCAN, r²SCAN+rVV10 and RPBE the start has two electrons in the stack's own bands, or on atoms further from the site. Its energy then may depend on this thin cell, so no barrier or reaction energy uses it.", "In HSE06, HISS, r²SCAN, r²SCAN+rVV10 and RPBE the top has an electron in the stack's own bands, or on atoms further from the site. Its energy then may depend on this thin cell, so no barrier or reaction energy uses it."], "conventions": "The reaction energy is the end's less the start's. Each is this route's own local minimum, with the reactants or the products side by side, and their lowest form can lie well under it. Atoms keep their numbers in the clean stack, but for added ones and the site's own H, which follow those, and z runs across the layers. Each near atom is given in one periodic image, so a bond may cross the cell's edge. An IAO charge is an atom's charge in our DFT code's intrinsic atomic orbitals.", "bonds_in_r²SCAN": {"broken": ["Zn58–O188", "O118–Al159", "Al130–O210", "Al130–O220", "Al136–O180", "Al136–O248", "Al140–O215", "Al147–O216", "Al156–O190", "Al165–O234", "Al168–O244", "Al170–O185", "Al175–O195", "H254–H255"], "formed": ["Zn58–H255", "Al131–O248", "Al136–O188", "Al136–H254", "Al136–H255", "Al145–O220", "Al159–O185", "Al175–O180", "Al175–O240", "Al176–O207", "Al178–H254"]}, "paths": {"r²SCAN": {"note": "These energies are of the electronic state that the band followed. With the atoms unmoved, the search for lower states lowered the top by 0.21 eV. Only the start, top and end were searched.", "distance_along_it_angstrom": [0.0, 1.16, 3.1, 4.81, 5.55, 6.8, 7.89], "uncorrected_energy_eV": [0.0], "lengths_angstrom": {"Zn58–O188": [2.0, 2.01, 2.0, 2.15, 2.24, 2.26, 2.51], "Zn58–H255": [3.4, 2.82, 2.75, 2.91, 3.19, 2.35, 1.64], "O118–Al159": [1.99, 2.0, 2.23, 2.34, 2.34, 2.32, 2.34], "Al130–O210": [2.21, 2.48, 2.87, 2.94, 2.92, 2.92, 2.94], "Al130–O220": [1.92, 1.94, 2.87, 2.98, 3.0, 3.01, 3.02], "Al131–O248": [2.8, 2.77, 2.26, 1.87, 1.86, 1.85, 1.84], "Al136–O180": [1.9, 1.91, 2.03, 3.23, 3.4, 3.51, 3.64], "Al136–O188": [3.68, 3.68, 3.64, 2.15, 1.92, 1.99, 2.01], "Al136–O248": [1.86, 1.86, 1.93, 3.19, 3.4, 3.46, 3.57], "Al136–H254": [2.83, 3.06, 2.96, 2.2, 2.62, 1.86, 1.73], "Al136–H255": [3.1, 2.83, 2.76, 1.96, 1.96, 1.85, 1.83], "Al140–O215": [2.02, 2.03, 2.35, 2.63, 2.64, 2.63, 2.57], "Al145–O220": [2.85, 2.71, 1.91, 1.9, 1.9, 1.88, 1.88], "Al147–O216": [2.07, 2.11, 2.41, 2.65, 2.7, 2.78, 2.86], "Al152–H254": [2.56, 2.31, 2.24, 2.26, 2.17, 2.39, 2.47], "Al156–O190": [2.03, 2.04, 2.16, 2.39, 2.46, 2.52, 2.57], "Al159–O185": [2.44, 2.42, 2.02, 2.0, 2.02, 2.02, 2.0], "Al165–O234": [1.98, 2.0, 2.39, 2.68, 2.7, 2.71, 2.72], "Al168–O244": [1.96, 1.99, 2.66, 2.8, 2.76, 2.69, 2.64], "Al170–O185": [1.98, 1.99, 2.58, 2.69, 2.66, 2.7, 2.74], "Al175–O180": [2.95, 2.88, 2.22, 1.96, 1.95, 1.93, 1.93], "Al175–O195": [2.08, 2.22, 2.83, 3.05, 3.07, 3.08, 3.08], "Al175–O240": [2.97, 2.9, 2.22, 2.22, 2.2, 2.21, 2.22], "Al176–O207": [2.55, 2.6, 2.74, 2.68, 2.57, 2.24, 2.08], "Al178–H254": [2.18, 2.15, 2.26, 2.42, 2.33, 2.04, 1.73], "H254–H255": [0.76, 0.76, 0.75, 0.75, 0.76, 1.02, 2.01]}}}, "hydrogen's_vibrations_in_r²SCAN": {"moving_atoms_with_all_others_held": ["H254", "H255"], "harmonic_modes_per_cm": {"start": [424, 594, 677, 740, 973, 4137], "top": ["617i", 660, 845, 961, 1239, 1438], "end": [874, 960, 1244, 1454, 1525, 1759]}, "zero_point_energy_to_add_eV": {"barrier": {"H": -0.149, "D": -0.105}, "reverse_barrier": {"H": -0.166, "D": -0.117}, "reaction_energy": {"H": 0.017, "D": 0.012}}}, "electrons_in_HSE06": {"gap of ZnO, eV": 2.52, "start": {"iao_charges": {"H254": 0.09, "H255": 0.0, "Al136": 1.29, "Al178": 1.33, "Al152": 1.19}}, "top": {"iao_charges": {"H254": -0.1, "H255": -0.11, "Al136": 1.19, "Al178": 1.28, "Al152": 1.11}, "hirshfeld_spins": {"H254": 0.17, "H255": 0.16, "Al178": 0.09, "Al136": 0.07}}, "end": {"iao_charges": {"H254": -0.27, "H255": -0.38, "Al136": 1.1, "Al178": 1.26, "Al152": 1.15}, "localised orbitals over the valence edge of ZnO": [{"eV": 0.78, "spin": "both", "filling": 1.0, "largest_shares": {"H255": 0.24, "H254": 0.17, "O196": 0.11, "O188": 0.07}}]}}, "ends_in_r²SCAN": {"start": [{"atom": "H254", "bonds_angstrom": {"H255": 0.755}}, {"atom": "H255", "bonds_angstrom": {"H254": 0.755}}, {"atom": "Al136", "bonds_angstrom": {"O232": 1.791, "O184": 1.82, "O248": 1.864, "O180": 1.904, "O198": 1.912}}, {"atom": "Al178", "bonds_angstrom": {"O198": 1.719, "O209": 1.754, "O214": 1.791, "O215": 1.95}, "bond_angles_degrees": [83.3, 88.7, 112.6, 114.1, 119.7, 124.3]}, {"atom": "Al152", "bonds_angstrom": {"O194": 1.765, "O113": 1.782, "O120": 1.871, "O196": 1.874, "O246": 2.048}}], "end": [{"atom": "H254", "bonds_angstrom": {"Al178": 1.727, "Al136": 1.729}, "bond_angles_degrees": [100.3]}, {"atom": "H255", "bonds_angstrom": {"Zn58": 1.638, "Al136": 1.829}, "bond_angles_degrees": [117.0]}, {"atom": "Al136", "bonds_angstrom": {"H254": 1.729, "O184": 1.81, "H255": 1.829, "O198": 1.857, "O232": 1.898, "O188": 2.015}}, {"atom": "Al178", "bonds_angstrom": {"H254": 1.727, "O209": 1.785, "O198": 1.791, "O214": 1.842, "O215": 1.992}}, {"atom": "Al152", "bonds_angstrom": {"O194": 1.786, "O113": 1.794, "O196": 1.911, "O120": 1.943, "O246": 2.134}}]}, "near_atoms_in_r²SCAN_angstrom": {"start": {"H255": [-0.34, -0.01, 0.99], "H254": [-0.26, -0.62, 0.56], "Al136": [1.93, -1.99, 1.7], "Al152": [-0.69, 1.59, -0.65], "O188": [-0.72, -1.91, -0.85], "O113": [0.77, 1.88, 0.32], "O232": [2.34, -0.48, 0.84], "Zn58": [0.36, -0.91, -2.21], "O194": [-2.1, 0.63, -1.11], "Al133": [-2.28, -1.08, -0.72], "O196": [0.32, 1.11, -2.15], "O246": [-1.68, 1.87, 1.12], "Al177": [1.96, 1.22, 1.46], "Al178": [-1.38, -1.29, 2.31], "O198": [0.14, -2.09, 2.36], "O214": [-2.58, -1.47, 1.0], "O191": [0.83, 0.95, 2.92], "O184": [1.45, -3.2, 0.43], "O229": [2.27, -1.4, -2.07], "Al164": [-0.8, 1.82, 2.75], "O209": [-1.61, 0.19, 3.24], "O120": [-0.88, 3.44, -0.87], "Al135": [-0.31, -3.65, -0.41], "Al143": [0.2, 3.64, 0.63], "Al165": [0.75, -2.68, 4.01], "O248": [2.23, -1.7, 3.52], "O215": [-2.7, -2.0, 3.56], "Al175": [1.78, -4.77, 1.24], "O195": [-0.29, -4.97, 1.04], "Al148": [-3.85, -2.18, 2.11], "O180": [3.73, -2.61, 1.72], "O244": [1.38, -4.61, 3.0], "Al167": [-2.63, -0.43, 4.56], "Al176": [3.21, 4.31, -0.85], "Al131": [4.86, -1.58, 2.58], "O240": [3.56, -4.4, -1.09], "O234": [-0.82, -3.88, 4.11], "Al130": [-0.33, 4.99, 3.0], "O220": [-2.2, 4.67, 3.28], "Al140": [-2.59, -4.02, 3.68], "O207": [3.43, 4.99, 1.6], "O118": [1.46, -3.72, 5.36], "Al156": [-0.62, -1.57, 6.64], "O210": [0.55, 4.36, 4.93], "Al170": [4.54, -4.22, 2.24], "Al145": [-4.3, -5.15, 1.44], "Al168": [2.29, 5.05, 4.55], "O185": [3.93, -4.33, 4.12], "Al159": [3.19, -3.65, 6.35], "O190": [-1.6, -1.56, 8.41], "Al147": [-1.62, -3.57, 8.54], "O216": [-2.51, -3.66, 10.41]}, "top, those over 0.1 Å from the start": {"H255": [0.0, 0.0, 0.0], "H254": [-0.4, -0.11, 0.94], "Al136": [0.71, -1.58, 0.65], "Al152": [-0.58, 1.65, -0.66], "O188": [-0.76, -1.94, -0.64], "O113": [0.91, 2.12, 0.25], "O232": [2.17, -0.47, 0.68], "Zn58": [0.36, -0.74, -2.2], "O194": [-2.02, 0.69, -1.15], "Al133": [-2.32, -0.99, -0.65], "O196": [0.37, 1.27, -2.25], "O246": [-1.56, 1.88, 1.12], "Al177": [2.03, 1.28, 1.35], "Al178": [-1.46, -1.09, 2.37], "O198": [0.07, -1.97, 2.27], "O214": [-2.7, -1.25, 1.06], "O191": [0.97, 1.18, 2.85], "O184": [1.32, -3.09, 0.04], "Al164": [-0.68, 2.03, 2.73], "O209": [-1.34, 0.33, 3.43], "Al135": [-0.44, -3.76, -0.62], "Al143": [0.27, 3.83, 0.54], "Al165": [1.29, -2.61, 3.65], "O248": [2.8, -1.66, 3.42], "O215": [-2.81, -1.68, 3.56], "Al175": [2.4, -4.22, 0.98], "O195": [-0.6, -4.87, 0.81], "Al148": [-3.96, -2.08, 2.18], "O180": [3.82, -2.99, 1.45], "O244": [1.49, -4.18, 2.58], "Al167": [-2.54, -0.25, 4.63], "Al176": [3.25, 4.29, -0.65], "Al131": [4.49, -1.77, 2.68], "O240": [3.55, -4.36, -0.9], "O234": [-0.93, -4.17, 3.82], "Al130": [-0.07, 5.42, 2.49], "O220": [-2.88, 4.47, 2.98], "Al140": [-2.66, -4.31, 3.59], "O207": [3.62, 4.87, 1.49], "O118": [1.47, -3.75, 5.08], "Al156": [-0.35, -1.56, 6.32], "O210": [0.75, 4.3, 5.06], "Al170": [4.86, -4.38, 1.98], "Al145": [-4.0, -5.34, 1.6], "Al168": [2.41, 4.98, 4.76], "O185": [3.89, -4.33, 4.5], "Al159": [3.41, -3.69, 6.35], "O190": [-1.67, -1.72, 8.47], "Al147": [-1.5, -3.57, 8.21], "O216": [-2.59, -3.87, 10.75]}, "end, those over 0.1 Å from the start": {"H255": [0.48, -0.18, -0.69], "H254": [-0.5, -0.22, 1.06], "Al136": [0.61, -1.46, 0.6], "Al152": [-0.49, 1.53, -0.69], "O188": [-0.89, -2.05, -0.6], "O113": [0.94, 2.07, 0.25], "O232": [2.23, -0.49, 0.75], "Zn58": [0.43, -0.7, -2.25], "O194": [-1.95, 0.63, -1.18], "Al133": [-2.33, -1.01, -0.63], "O196": [0.41, 1.39, -2.37], "O246": [-1.55, 1.9, 1.12], "Al177": [2.05, 1.24, 1.37], "Al178": [-1.41, -1.04, 2.28], "O198": [0.07, -2.05, 2.28], "O214": [-2.78, -1.21, 1.06], "O191": [0.99, 1.19, 2.87], "O184": [1.29, -3.04, 0.02], "O229": [2.34, -1.39, -2.16], "Al164": [-0.68, 2.01, 2.72], "O209": [-1.33, 0.32, 3.43], "Al135": [-0.46, -3.78, -0.6], "Al143": [0.25, 3.78, 0.54], "Al165": [1.26, -2.62, 3.6], "O248": [2.8, -1.68, 3.42], "O215": [-2.8, -1.7, 3.54], "Al175": [2.36, -4.18, 0.95], "O195": [-0.63, -4.92, 0.8], "Al148": [-3.96, -2.06, 2.17], "O180": [3.81, -3.01, 1.42], "O244": [1.5, -4.23, 2.57], "Al167": [-2.53, -0.29, 4.6], "Al176": [3.26, 4.29, -0.57], "Al131": [4.47, -1.78, 2.66], "O240": [3.54, -4.36, -0.92], "O234": [-0.94, -4.21, 3.81], "Al130": [-0.08, 5.4, 2.47], "O220": [-2.91, 4.48, 2.97], "Al140": [-2.67, -4.27, 3.56], "O207": [3.61, 4.84, 1.4], "O118": [1.45, -3.76, 5.06], "Al156": [-0.34, -1.57, 6.3], "O210": [0.74, 4.29, 5.07], "Al170": [4.84, -4.39, 1.94], "Al145": [-4.02, -5.34, 1.58], "Al168": [2.39, 4.98, 4.74], "O185": [3.87, -4.33, 4.5], "Al159": [3.41, -3.7, 6.34], "O190": [-1.69, -1.74, 8.48], "Al147": [-1.51, -3.58, 8.18], "O216": [-2.6, -3.89, 10.8]}}, "run_times": ["r²SCAN relaxation in our DFT code (253 atoms): 73 s on 16 vCPUs (AMD EPYC).", "r²SCAN single point with a search for lower states in our DFT code, 5 runs (252 to 254 atoms): 106 to 1,013 s each on 16 vCPUs (AMD EPYC, Intel Xeon, Intel Xeon Platinum 8488C).", "sketches of the reaction's routes from a model of springs: 4 s on 2 vCPUs (AMD EPYC).", "searches for saddles and their ends with a learned potential, and not DFT (254 atoms): 67 s on one shared H100.", "r²SCAN single point in our DFT code, 3 runs (254 atoms): 78 to 118 s each on 16 vCPUs (AMD EPYC 9755, Intel Xeon).", "r²SCAN relaxation of a reaction's end in our DFT code, 5 runs (252 to 254 atoms): 84 to 386 s each on 16 vCPUs (AMD EPYC, AMD EPYC 9755, Intel Xeon, Intel Xeon 6975P-C).", "search of the reaction's routes with the learned potential PET-MAD (254 atoms): 1,308 s on 16 vCPUs (AMD EPYC).", "r²SCAN elastic band in our DFT code (254 atoms): 2,146 s on 16 vCPUs (Intel Xeon 6975P-C).", "HSE06 single point with a search for lower states in our DFT code, 4 runs (252 to 254 atoms): 917 to 1,006 s each on 32 vCPUs (AMD EPYC, Intel Xeon).", "HSE06 single point with a search for lower states in our DFT code (253 atoms): 39 s on one H100.", "HISS single point with a search for lower states in our DFT code, 4 runs (252 to 254 atoms): 536 to 1,595 s each on 32 vCPUs (AMD EPYC, Intel Xeon).", "HISS single point with a search for lower states in our DFT code (253 atoms): 50 s on one H100.", "RPBE single point with a search for lower states in our DFT code, 5 runs (252 to 254 atoms): 68 to 436 s each on 16 vCPUs (AMD EPYC, AMD EPYC 9755, Intel Xeon).", "r²SCAN+rVV10 single point with a search for lower states in our DFT code, 5 runs (252 to 254 atoms): 158 to 467 s each on 16 vCPUs (AMD EPYC, Intel Xeon).", "r²SCAN displacements of hydrogen in our DFT code, 3 runs (254 atoms): 260 to 701 s each on 16 vCPUs (AMD EPYC, Intel Xeon)."]}